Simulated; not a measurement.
{"material": "Au(001) on YF₃(010) (β-YF₃ structure)", "family": "metal films on oxides and halides", "design": {"metal": "Au(001)", "substrate": "YF3(010)"}, "interface": "Au(001) on YF₃(010) (β-YF₃ structure)", "metal_structure": "fcc", "model": "A clean film on a clean face, at 0 K. It is strained to a common cell with at least six of its atoms to a layer, and never to a smaller one or a multiple of that, even where the two lattices match, so it usually meets the face at many different sites. The work of adhesion is the work to part them, or twice the metal's surface energy if that is less. The contact angle follows from it by the Young–Dupré equation.", "method": "r²SCAN+rVV10 with PAW at 450 eV, in the DFT code. The learned potential PET-MAD searched for the face's reconstruction and the film's placing, and DFT relaxed the lowest that it found, with the ceramic's lower half held and the film's outer layers rigid. There is no dipole correction. Each material's crystal and surface energy, and an insulator's band edges, were calculated once beforehand, and aren't among this design's timed runs.", "check_against_measurements": {"summary": "The work of adhesion was compared with published wetting, mostly read at second hand (Harding 1970, Ogino 1973, Li 1992, Gladkikh 2015, and others). Nearly all is of liquid drops, whose works were divided by 0.78, the median ratio of the liquids' measured tensions to the calculated surface energies. On 46 pairs, changes were 0.73 J/m² off, against 0.84 for predicting none, but changes of substrate alone were no better than predicting none, and Fe, Co and Ni on silica came out about 1 J/m² too low. So the least change is supported only for a change of metal. A single contact angle, fitted to all pairs, does better, at 0.60. Pairs that reacted in the laboratory were left out, though some are allowed here, such as Ti on MgO. The angle was not scored, and the height and the barrier are unchecked. Three pairs that were found later, on Y₂O₃ and BaTiO₃, were missed by 0.4 to 0.6 J/m², and leave those figures nearly as they are. Only 16 of the listed crystals were compared, so the rest are unchecked, as are films of Sb, Bi and compounds.", "properties": {"work of adhesion": {"bar": "missed, with an error in a change of 0.73 J/m² where at most 0.45 was allowed, and 73% of signs right where 80% were needed", "least_change_taken_as_resolved": "0.8 J/m²"}}, "failed": {"a work of adhesion's change between two substrates": "an error in a change of 0.68 J/m², against a bar of 0.45 and 0.60 for predicting no change"}}, "work_of_adhesion_J_per_m2": 0.38, "work_to_part_J_per_m2": 0.38, "work_to_part_before_sides_relax_J_per_m2": 0.38, "work_to_part_by_PET_MAD_J_per_m2": 0.11, "given_back_as_sides_relax_J_per_m2": {"film": 0.0, "ceramic": 0.0}, "contact_angle_degrees": 137, "metal_surface_energy_J_per_m2": 1.39, "ceramic_surface_energy_mean_of_both_faces_J_per_m2": 0.81, "first_layer_above_highest_ceramic_atom_angstrom": 2.7, "first_layer_to_nearest_ceramic_atom": {"Au–F": {"least_angstrom": 2.82, "mean_angstrom": 3.08, "film_atoms": 10, "film_atoms_near_the_least": 7, "near_means_within_angstrom": 0.35}, "Au–Y": {"least_angstrom": 3.95, "mean_angstrom": 4.24, "film_atoms": 10, "film_atoms_near_the_least": 5, "near_means_within_angstrom": 0.35}}, "in_the_top_angstrom_of_a_cell_of_the_bare_face": "2 F", "area_angstrom2": 83.0, "film_principal_strains": [0.0057, -0.0183], "angle_as_laid_between_film_shortest_in_plane_bond_and_face_shortest_repeat_degrees": 26.0, "k_mesh": [4, 2, 1], "electron_barrier_with_HSE06_edges_eV": 4.43, "ceramic_HSE06_gap_on_its_mesh_eV": 10.32, "barrier_range_over_the_middle_atoms_eV": 0.04, "barrier_definition": "The bulk's HSE06 conduction edge, lined up on the electrostatic potential at the slab's middle atoms, less the slab's r²SCAN+rVV10 Fermi level. The range is the span of those atoms' line-ups. That span is between single sites of a thin, relaxed slab, and isn't the mean's error. In 173 test designs the innermost atoms alone moved the mean by at most about 0.25 eV.", "bulk_HSE06_and_r2SCAN_edges_seconds_on_16_CPUs": 31, "crystals": ["YF₃ is indexed in Pnma, with a = 6.364 Å, b = 6.838 Å, c = 4.347 Å, as DFT relaxed it. It started from the Crystallography Open Database's entry 4124705, which PET-MAD relaxed first."], "structure_relaxed_by_PET_MAD": {"cell_angstrom": [[0.0, 6.364, 0.0], [-13.041, 0.0, 0.0], [0.0, 0.0, 32.804]], "elements": ["F", "F", "F", "F", "F", "F", "Y", "Y", "Y", "Y", "Y", "Y", "F", "F", "F", "F", "F", "F", "F", "F", "F", "F", "F", "F", "F", "F", "F", "F", "F", "F", "Y", "Y", "Y", "Y", "Y", "Y", "F", "F", "F", "F", "F", "F", "F", "F", "F", "F", "F", "F", "F", "F", "F", "F", "F", "F", "Y", "Y", "Y", "Y", "Y", "Y", "F", "F", "F", "F", "F", "F", "F", "F", "F", "F", "F", "F", "F", "F", "F", "F", "F", "F", "Y", "Y", "Y", "Y", "Y", "Y", "F", "F", "F", "F", "F", "F", "F", "F", "F", "F", "F", "F", "Au", "Au", "Au", "Au", "Au", "Au", "Au", "Au", "Au", "Au", "Au", "Au", "Au", "Au", "Au", "Au", "Au", "Au", "Au", "Au", "Au", "Au", "Au", "Au", "Au", "Au", "Au", "Au", "Au", "Au", "Au", "Au", "Au", "Au", "Au", "Au", "Au", "Au", "Au", "Au"], "positions_angstrom": [[-4.954, 1.011, 5.5], [-0.607, 1.011, 5.5], [-9.301, 1.011, 5.5], [-5.917, 4.194, 5.5], [-1.57, 4.194, 5.5], [-10.264, 4.194, 5.5], [-4.697, 5.563, 6.757], [-0.35, 5.563, 6.757], [-9.043, 5.563, 6.757], [-6.174, 2.38, 6.757], [-1.827, 2.38, 6.757], [-10.521, 2.38, 6.757], [-8.242, 3.318, 6.714], [-3.895, 3.318, 6.714], [-12.589, 3.318, 6.714], [-6.976, 0.136, 6.714], [-2.629, 0.136, 6.714], [-11.323, 0.136, 6.714], [-5.964, 4.236, 8.074], [-1.617, 4.236, 8.074], [-10.311, 4.236, 8.074], [-4.906, 1.054, 8.074], [-0.559, 1.054, 8.074], [-9.253, 1.054, 8.074], [-7.05, 2.139, 8.891], [-2.703, 2.139, 8.891], [-11.397, 2.139, 8.891], [-8.167, 5.321, 8.892], [-3.82, 5.321, 8.892], [-12.514, 5.321, 8.892], [-8.412, 0.831, 10.19], [-4.065, 0.831, 10.19], [-12.759, 0.831, 10.19], [-6.803, 4.013, 10.19], [-2.457, 4.013, 10.19], [-11.15, 4.013, 10.19], [-4.725, 3.042, 10.198], [-0.378, 3.042, 10.198], [-9.072, 3.042, 10.198], [-6.144, 6.225, 10.198], [-1.797, 6.225, 10.198], [-10.491, 6.225, 10.198], [-8.18, 5.308, 11.468], [-3.833, 5.308, 11.468], [-12.527, 5.308, 11.468], [-7.034, 2.126, 11.468], [-2.687, 2.126, 11.468], [-11.381, 2.126, 11.468], [-4.85, 1.046, 12.372], [-0.505, 1.045, 12.373], [-9.2, 1.046, 12.37], [-6.012, 4.226, 12.371], [-1.666, 4.226, 12.373], [-10.36, 4.227, 12.372], [-4.614, 5.511, 13.629], [-0.268, 5.51, 13.63], [-8.961, 5.512, 13.626], [-6.251, 2.329, 13.628], [-1.905, 2.328, 13.63], [-10.599, 2.329, 13.629], [-8.319, 3.302, 13.642], [-3.97, 3.302, 13.646], [-12.666, 3.302, 13.642], [-6.89, 0.119, 13.641], [-2.543, 0.116, 13.646], [-11.24, 0.119, 13.646], [-5.985, 4.204, 14.954], [-1.639, 4.199, 14.957], [-10.334, 4.206, 14.954], [-4.875, 1.021, 14.955], [-0.528, 1.022, 14.957], [-9.223, 1.025, 14.95], [-7.07, 2.112, 15.783], [-2.724, 2.108, 15.792], [-11.422, 2.121, 15.792], [-8.137, 5.295, 15.782], [-3.788, 5.297, 15.792], [-12.487, 5.296, 15.796], [-8.363, 0.792, 17.079], [-4.025, 0.793, 17.091], [-12.713, 0.799, 17.091], [-6.847, 3.974, 17.088], [-2.5, 3.973, 17.089], [-11.184, 3.986, 17.089], [-4.784, 3.03, 17.163], [-0.439, 3.037, 17.175], [-9.128, 3.031, 17.157], [-6.078, 6.208, 17.16], [-1.725, 6.207, 17.174], [-10.426, 6.222, 17.15], [-8.114, 5.327, 18.356], [-3.762, 5.329, 18.368], [-12.431, 5.341, 18.379], [-7.1, 2.141, 18.359], [-2.764, 2.14, 18.369], [-11.451, 2.158, 18.369], [-8.308, 7.121, 21.04], [-6.979, 4.567, 21.034], [-5.679, 8.397, 21.024], [-10.895, 5.826, 21.039], [-9.604, 9.658, 21.04], [-14.808, 7.097, 21.032], [-13.526, 4.546, 21.028], [-12.224, 8.364, 21.036], [-17.438, 5.869, 21.035], [-16.123, 9.67, 21.047], [-7.64, 9.02, 23.13], [-6.339, 6.477, 23.127], [-5.036, 3.93, 23.127], [-10.252, 7.743, 23.132], [-8.942, 5.199, 23.13], [-14.161, 9.015, 23.127], [-12.857, 6.468, 23.129], [-11.557, 3.923, 23.132], [-16.772, 7.745, 23.13], [-15.469, 5.199, 23.128], [-8.29, 7.108, 25.254], [-6.986, 4.562, 25.254], [-5.682, 8.381, 25.254], [-10.899, 5.835, 25.254], [-9.595, 9.654, 25.254], [-14.811, 7.108, 25.254], [-13.507, 4.562, 25.254], [-12.203, 8.381, 25.254], [-17.419, 5.835, 25.254], [-16.115, 9.654, 25.254], [-7.638, 9.017, 27.304], [-6.334, 6.472, 27.304], [-5.03, 3.926, 27.304], [-10.247, 7.744, 27.304], [-8.942, 5.199, 27.304], [-14.159, 9.017, 27.304], [-12.855, 6.472, 27.304], [-11.551, 3.926, 27.304], [-16.767, 7.744, 27.304], [-15.463, 5.199, 27.304]]}, "structure_relaxed_by_DFT": {"cell_angstrom": [[0.0, 6.364, 0.0], [-13.041, 0.0, 0.0], [0.0, 0.0, 32.804]], "elements": ["F", "F", "F", "F", "F", "F", "Y", "Y", "Y", "Y", "Y", "Y", "F", "F", "F", "F", "F", "F", "F", "F", "F", "F", "F", "F", "F", "F", "F", "F", "F", "F", "Y", "Y", "Y", "Y", "Y", "Y", "F", "F", "F", "F", "F", "F", "F", "F", "F", "F", "F", "F", "F", "F", "F", "F", "F", "F", "Y", "Y", "Y", "Y", "Y", "Y", "F", "F", "F", "F", "F", "F", "F", "F", "F", "F", "F", "F", "F", "F", "F", "F", "F", "F", "Y", "Y", "Y", "Y", "Y", "Y", "F", "F", "F", "F", "F", "F", "F", "F", "F", "F", "F", "F", "Au", "Au", "Au", "Au", "Au", "Au", "Au", "Au", "Au", "Au", "Au", "Au", "Au", "Au", "Au", "Au", "Au", "Au", "Au", "Au", "Au", "Au", "Au", "Au", "Au", "Au", "Au", "Au", "Au", "Au", "Au", "Au", "Au", "Au", "Au", "Au", "Au", "Au", "Au", "Au"], "positions_angstrom": [[-4.954, 1.011, 5.5], [-0.607, 1.011, 5.5], [-9.301, 1.011, 5.5], [-5.917, 4.194, 5.5], [-1.57, 4.194, 5.5], [-10.264, 4.194, 5.5], [-4.697, 5.563, 6.757], [-0.35, 5.563, 6.757], [-9.043, 5.563, 6.757], [-6.174, 2.38, 6.757], [-1.827, 2.38, 6.757], [-10.521, 2.38, 6.757], [-8.242, 3.318, 6.714], [-3.895, 3.318, 6.714], [-12.589, 3.318, 6.714], [-6.976, 0.136, 6.714], [-2.629, 0.136, 6.714], [-11.323, 0.136, 6.714], [-5.964, 4.236, 8.074], [-1.617, 4.236, 8.074], [-10.311, 4.236, 8.074], [-4.906, 1.054, 8.074], [-0.559, 1.054, 8.074], [-9.253, 1.054, 8.074], [-7.05, 2.139, 8.891], [-2.703, 2.139, 8.891], [-11.397, 2.139, 8.891], [-8.167, 5.321, 8.892], [-3.82, 5.321, 8.892], [-12.514, 5.321, 8.892], [-8.412, 0.831, 10.19], [-4.065, 0.831, 10.19], [-12.759, 0.831, 10.19], [-6.803, 4.013, 10.19], [-2.457, 4.013, 10.19], [-11.15, 4.013, 10.19], [-4.725, 3.042, 10.198], [-0.378, 3.042, 10.198], [-9.072, 3.042, 10.198], [-6.144, 6.225, 10.198], [-1.797, 6.225, 10.198], [-10.491, 6.225, 10.198], [-8.18, 5.308, 11.468], [-3.833, 5.308, 11.468], [-12.527, 5.308, 11.468], [-7.034, 2.126, 11.468], [-2.687, 2.126, 11.468], [-11.381, 2.126, 11.468], [-4.856, 1.055, 12.343], [-0.509, 1.054, 12.343], [-9.204, 1.054, 12.343], [-6.012, 4.237, 12.342], [-1.665, 4.237, 12.343], [-10.359, 4.237, 12.344], [-4.628, 5.529, 13.616], [-0.28, 5.528, 13.616], [-8.974, 5.53, 13.617], [-6.242, 2.347, 13.616], [-1.894, 2.346, 13.616], [-10.588, 2.347, 13.618], [-8.318, 3.318, 13.61], [-3.97, 3.318, 13.61], [-12.665, 3.317, 13.611], [-6.897, 0.136, 13.61], [-2.551, 0.136, 13.61], [-11.246, 0.136, 13.612], [-5.988, 4.22, 14.92], [-1.641, 4.22, 14.921], [-10.336, 4.22, 14.922], [-4.88, 1.039, 14.921], [-0.533, 1.036, 14.922], [-9.229, 1.038, 14.922], [-7.08, 2.124, 15.735], [-2.732, 2.124, 15.738], [-11.428, 2.127, 15.74], [-8.136, 5.306, 15.736], [-3.787, 5.31, 15.738], [-12.484, 5.305, 15.741], [-8.361, 0.797, 17.059], [-4.02, 0.803, 17.055], [-12.71, 0.798, 17.055], [-6.854, 3.979, 17.055], [-2.504, 3.983, 17.054], [-11.195, 3.983, 17.058], [-4.788, 3.04, 17.1], [-0.443, 3.037, 17.108], [-9.136, 3.034, 17.103], [-6.08, 6.218, 17.103], [-1.732, 6.219, 17.106], [-10.428, 6.221, 17.101], [-8.118, 5.328, 18.294], [-3.77, 5.336, 18.297], [-12.458, 5.334, 18.305], [-7.094, 2.149, 18.294], [-2.757, 2.153, 18.3], [-11.447, 2.15, 18.301], [-8.31, 7.117, 21.008], [-6.984, 4.565, 21.005], [-5.683, 8.387, 20.99], [-10.888, 5.824, 20.998], [-9.594, 9.657, 20.99], [-14.806, 7.095, 20.994], [-13.533, 4.549, 20.992], [-12.22, 8.37, 21.009], [-17.435, 5.848, 21.004], [-16.124, 9.65, 21.012], [-7.644, 9.018, 23.054], [-6.341, 6.476, 23.048], [-5.036, 3.926, 23.05], [-10.256, 7.747, 23.051], [-8.948, 5.197, 23.056], [-14.162, 9.012, 23.051], [-12.857, 6.462, 23.046], [-11.557, 3.924, 23.045], [-16.771, 7.741, 23.05], [-15.469, 5.197, 23.05], [-8.295, 7.106, 25.112], [-6.991, 4.561, 25.112], [-5.687, 8.379, 25.112], [-10.903, 5.834, 25.112], [-9.599, 9.652, 25.112], [-14.815, 7.106, 25.112], [-13.511, 4.561, 25.112], [-12.207, 8.379, 25.112], [-17.424, 5.834, 25.112], [-16.119, 9.652, 25.112], [-7.643, 9.016, 27.162], [-6.339, 6.47, 27.162], [-5.035, 3.924, 27.162], [-10.251, 7.743, 27.162], [-8.947, 5.197, 27.162], [-14.163, 9.016, 27.162], [-12.859, 6.47, 27.162], [-11.555, 3.924, 27.162], [-16.772, 7.743, 27.162], [-15.467, 5.197, 27.162]]}, "run_times": ["search of a film's placings with PET-MAD (136 atoms): 95 s on 16 vCPUs (AMD EPYC).", "r²SCAN+rVV10 relaxation of a slab, 5 runs (40 to 136 atoms): 37 to 355 s each on 16 vCPUs (AMD EPYC, Intel Xeon).", "r²SCAN+rVV10 levels of a slab (136 atoms): 74 s on 16 vCPUs (AMD EPYC)."]}